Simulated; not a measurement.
{"material": "amorphous Ta₆₀Zr₃₂Si₈ oxide", "nominal_atomic_percent": {"O": 69.7, "Si": 2.42, "Ta": 18.18, "Zr": 9.7}, "how_its_cells_were_made": "The learned potential PET-MAD-S 1.6 cooled 6 melts of about 99 atoms (starting temperature 4000 to 4500 K) at 87 to 98 K/ps, with its pressure corrected to DFT's, to 45% of their starting temperature, and then to 300 K in a few ps. VASP, in r²SCAN+rVV10 without spin, then relaxed each glass's atoms and volume at 0 K. Springs kept the hot anions from pairing. So fast a quench leaves more disorder than a real glass has, and the composition may really crystallise or unmix.", "cell": "Number 4 of 6. One cell's values scatter about the glass's.", "atoms_in_the_cell": {"O": 69, "Si": 3, "Ta": 18, "Zr": 9}, "structure": {"method": "A learned potential's quench, last relaxed in r²SCAN+rVV10 by our DFT code.", "cubic_cell_side_angstrom": 11.315, "positions_angstrom": {"O": [[6.82, 1.0, 1.4], [7.68, 3.37, 5.32], [5.73, 4.72, 0.37], [8.11, 6.28, 4.82], [8.84, 1.45, 6.68], [1.08, 8.27, 2.36], [7.35, 3.65, 2.43], [10.81, 8.45, 8.63], [3.02, 0.79, 1.19], [3.93, 7.63, 4.87], [7.02, 0.31, 9.14], [2.66, 0.06, 5.51], [3.49, 5.54, 9.79], [9.99, 8.15, 3.46], [5.05, 10.03, 5.63], [10.33, 1.52, 10.89], [8.33, 8.05, 9.95], [2.85, 8.68, 10.32], [3.44, 2.27, 8.95], [4.21, 1.44, 3.97], [0.94, 9.4, 5.19], [4.37, 5.28, 6.62], [4.12, 11.27, 10.15], [8.17, 3.22, 11.2], [6.23, 7.58, 2.75], [0.07, 3.3, 9.03], [10.84, 0.31, 8.09], [3.52, 9.96, 3.19], [8.9, 6.16, 2.39], [9.63, 0.61, 2.14], [1.38, 0.9, 10.17], [7.25, 8.61, 4.87], [9.0, 3.05, 8.67], [11.11, 1.14, 5.28], [8.14, 9.45, 2.28], [2.14, 4.22, 7.81], [0.74, 6.54, 9.59], [4.62, 0.34, 7.67], [2.42, 3.36, 11.24], [9.18, 6.69, 7.7], [7.11, 5.25, 7.13], [6.08, 2.86, 8.13], [9.44, 5.27, 9.67], [4.91, 2.64, 2.02], [9.2, 10.53, 10.17], [10.07, 4.19, 6.55], [0.29, 5.52, 2.64], [5.22, 3.93, 4.35], [3.85, 2.58, 6.4], [5.07, 10.06, 1.07], [0.66, 2.36, 2.26], [2.81, 3.68, 3.23], [0.55, 9.73, 10.5], [8.08, 9.25, 7.46], [5.69, 7.64, 7.21], [6.22, 1.48, 5.79], [0.73, 11.15, 3.04], [10.41, 7.34, 0.3], [5.27, 2.11, 10.84], [6.12, 10.81, 3.39], [5.98, 9.25, 9.57], [9.95, 3.15, 3.7], [11.31, 4.29, 0.1], [2.82, 5.72, 1.23], [1.41, 1.79, 7.17], [4.93, 7.59, 0.08], [1.69, 9.99, 7.99], [2.57, 7.53, 7.73], [8.27, 0.86, 4.23]], "Si": [[2.7, 2.73, 7.53], [4.24, 3.03, 3.48], [7.8, 1.73, 5.52]], "Ta": [[10.82, 1.47, 3.35], [6.55, 3.07, 0.82], [7.77, 9.79, 9.17], [9.95, 7.17, 9.73], [4.26, 5.88, 0.09], [2.94, 1.53, 10.79], [1.44, 8.49, 9.06], [4.49, 0.45, 5.81], [1.64, 9.67, 3.5], [10.84, 7.13, 2.13], [8.82, 4.77, 7.8], [10.97, 11.24, 9.94], [7.88, 11.26, 2.58], [4.55, 9.43, 10.74], [8.02, 7.7, 3.32], [10.0, 3.29, 10.46], [5.49, 1.37, 9.03], [4.03, 7.06, 6.64]], "Zr": [[8.54, 4.49, 3.73], [5.22, 8.94, 3.91], [0.99, 11.06, 6.45], [1.57, 4.68, 9.66], [5.68, 3.77, 6.29], [10.59, 2.29, 7.21], [4.75, 0.47, 2.14], [7.57, 7.44, 6.56], [1.53, 4.14, 1.78]]}}, "density": {"method": "The volume that VASP's r²SCAN+rVV10 gave after the learned potential's quench.", "known_error": "It was 4% from the measured density (root mean square) in 45 oxide glasses and dense films.", "g_per_cm3": 6.04}, "thermal_conductivity": {"method": "Calculated by the harmonic theory of Allen and Feldman, in r²SCAN+rVV10 without spin, by our plane-wave PAW DFT code. That relaxed the cell's atoms again at its volume, to 0.003 eV/Å, and found its force constants by perturbation theory, at 500 eV and Γ. They were interpolated to 4×4×4 wavevectors, with the long-ranged forces of the Born charges. A mode's diffusivity sums its couplings to the others by the heat flux, and we gave that sum's delta function a Gaussian's standard deviation of 1.1 meV, which is four spacings of the lower half of the modes. The modes have Bose–Einstein statistics, and the structure is frozen at every temperature. Anharmonicity, the long free paths of sound waves, any electrons' heat and a film's interfaces are left out.", "known_error": "It usually reads low, and it failed its check on films. For about 55 bulk oxide glasses at room temperature, it gave a median 0.8 of the measured value, and 0.65 to 1.1 for eight in ten. About a quarter of those were measured as diffusivities, which we multiplied by our own heat capacities. For 19 oxide and nitride films the median was 0.8 too, but that range was 0.5 to 1.6, and it predicted the changes between one laboratory's films no better than assuming none. In–Zn and In–Ga–Zn oxides read 0.45 to 0.75, and no oxide of Hf or Zr could be checked. Other temperatures are nearly unchecked, and the cold values can be much lower still, as Si₃N₄'s was at 100 K.", "at_300_k_w_per_m_k": 0.618, "along_x_y_and_z_at_300_k_w_per_m_k": [0.673, 0.667, 0.516], "by_temperature_w_per_m_k": {"100 K": 0.334, "150 K": 0.446, "200 K": 0.522, "250 K": 0.578, "300 K": 0.618, "400 K": 0.673, "500 K": 0.705, "600 K": 0.725}}, "dielectric_response": {"method": "Perturbation theory in r²SCAN+rVV10 by our DFT code, on a shifted 2×2×2 mesh, with the ions' part from the harmonic modes at Γ. One soft mode can dominate that part in a cell.", "known_error": "These weren't themselves checked against measurements. In 356 oxide cells both constants were a median 2% above those of a method in VASP, whose static constant erred by about 25% against measured oxides. That one was 1.6 to 1.8 times too high for five of nine films with much La or Zr, and only 0.4 to 0.6 of the four highest measured constants, those of Nb₂O₅, SrTa₂O₆, LaLuO₃ and a bismuth borate.", "electronic_dielectric_constant": 3.86, "static_dielectric_constant": 14.6, "mean_born_charges_e": {"O": -2.37, "Si": 3.64, "Ta": 5.84, "Zr": 5.29}}, "run_times": ["r²SCAN+rVV10 relaxation, perturbation theory with a field and Allen–Feldman sums in our DFT code (99 atoms): 692 s on 16 vCPUs (AMD EPYC)."]}